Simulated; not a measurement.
{"formula": "EuMnBi2", "space_group": "I4/mmm", "property": "electric field gradients and quadrupole couplings", "method": {"name": "r²SCAN+rVV10", "program": "dft", "known_error": "In our tests on 74 crystals, none a known magnet or with a U, 83 quadrupole couplings lay typically 10% from the measured ones, but small ones can be far off, and in four salts with nearly degenerate d orbitals Fe's Mössbauer splittings were mostly 1.6 to 3 times too large."}, "notes": ["The gradients are for atoms at rest. Vzz is the tensor's principal value of largest size. A coupling is the size of eQVzz/h, for the isotope's tabulated quadrupole moment Q (Stone, IAEA, INDC(NDS)-0833, 2021, and for Bi arXiv:2503.19488). A site's number counts its element's sites in the structure's order. The gradients are calculated with harder PAW data than usual, which can change the gradients at elements other than Bi by about a tenth.", "Spin–orbit coupling is left out, which can move the gradients at and beside Eu and Bi. In our tests it moved some heavy elements' by next to nothing, and Bi's in Bi₂Se₃ by over half.", "We haven't compared a gradient at Eu with measurement, so the known error doesn't cover it.", "The gradients are those of the magnetic state, whose order, uneven filling of the orbitals or slight distortion can give a site a gradient or an asymmetry that the structure's symmetry forbids. Where it makes a site's atoms differ, the largest is given. An NQR line leaves out the hyperfine field of that order, which would split it.", "The remaining notes are on the crystal's structure and ground state.", "r²SCAN can make the volume of a compound of divalent Eu 5% too small.", "r²SCAN+rVV10 can give a metal moments that are too large, or that the real one lacks, and can choose the wrong order."], "caution": "Some of these results are doubtful; see the notes after them.", "structure": {"cell": {"a": 4.522, "c": 22.105}, "sites": [["Eu", "4e", 0, 0, 0.1152], ["Mn", "4d", 0, 0.5, 0.25], ["Bi", "4c", 0, 0.5, 0], ["Bi", "4e", 0, 0, 0.3285]], "relaxed_in": "r²SCAN+rVV10", "starting_structure": "a calculated one from the Materials Project"}, "values": {"sites": {"Eu": {"Vzz_1e21_V_per_m2": 1.03, "asymmetry": 0.1, "isotope": "151Eu", "quadrupole_coupling_size_MHz": 22.4, "highest_NQR_line_MHz": 6.72}, "Mn": {"Vzz_1e21_V_per_m2": 1.04, "asymmetry": 0.09, "isotope": "55Mn", "quadrupole_coupling_size_MHz": 8.27, "highest_NQR_line_MHz": 2.48}, "Bi1": {"Vzz_1e21_V_per_m2": -101, "asymmetry": 0.34, "Vzz_axis": "along c", "isotope": "209Bi", "quadrupole_coupling_size_MHz": 1035, "highest_NQR_line_MHz": 171}, "Bi2": {"Vzz_1e21_V_per_m2": -3.93, "asymmetry": 0.9, "Vzz_axis": "at right angles to c", "isotope": "209Bi", "quadrupole_coupling_size_MHz": 40.1, "highest_NQR_line_MHz": 6.21}}}, "ground_state": {"method": "r²SCAN+rVV10", "program": "dft", "energy_above_hull_meV_per_atom": 5, "magnetic_order": "antiferromagnetic", "kind_of_order_is_decided_in_this_method": false}, "notes_on_the_results": {"notes": ["By Löwdin's projections, Bi1's p orbital along the axis of Vzz holds 1.41 electrons, and the two across it 0.96 each on average; Bi2's p orbital along the axis of Vzz holds 1.35 electrons, and the two across it 1.35 each on average. These counts move charge from anions to cations, so they compare only between sites with like neighbours, and to about 0.03 electron. In our tests such counts followed large changes of a gradient, but not always those of about 10%.", "At Eu and Mn, a coarser mesh of k-points may change the gradient by up to a quarter, or by 0.04 × 10²¹ V/m² where it is small.", "Where the asymmetry is near 1, Vzz's sign and axis say little.", "The remaining notes are on the crystal's structure and ground state.", "The crystal lies 5 meV per atom above another structure of this formula, one built by analogy in space group P4/nmm.", "The magnetic order is undecided, since the lowest states are too close to rank with confidence.", "In its magnetic order, a distortion strains the crystal by up to 0.6% and shifts atoms by up to 0.02 Å, which is averaged out in the structure that is given.", "r²SCAN puts europium's filled 4f states too high, which often closes a gap. In that functional the crystal's electrons nearly fill whole bands, so the real one may well be a semiconductor.", "Spin–orbit coupling takes the ground state's density of states at the Fermi level from 0.21 to 0.15 per eV per atom."]}, "run_times": {"this_property": ["r²SCAN+rVV10 single point with electric field gradients, 2 runs (8 atoms, spin-polarised, 800 eV cutoff): 7.7 min (800 k-points) and 26 min (1,944 k-points) on 16 vCPUs (AMD EPYC).", "r²SCAN+rVV10 single point (8 atoms, 432 k-points, spin-polarised): 77 s on 16 vCPUs (AMD EPYC).", "Together these used 9.3 vCPU-hours."]}}